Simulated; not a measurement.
{"formula": "AgBiMo2O8", "space_group": "I-4", "property": "Seebeck coefficient against doping and temperature", "of": {"carriers": "electrons"}, "method": {"name": "Boltzmann equation at a constant relaxation time, on r²SCAN's bands with spin–orbit coupling", "program": "The DFT code and BoltzTraP2 26.3.1", "known_error": "In our only tests with gaps over 1 eV in r²SCAN, on three oxides and TiCoSb, whose gaps reach 2.2 eV, it fell short of all 14 measured coefficients, typically by a third."}, "notes": ["BoltzTraP2 interpolated the bands from 153 k-points that symmetry leaves distinct, and misses further points near the edges by about 1 meV.", "Each mass is that of one parabolic band with as many electrons and the same conductivity or Seebeck coefficient.", "The values without an axis are for grains of all orientations side by side.", "While one sign of carrier conducts, the coefficient depends on how the relaxation time changes with energy, and not on its length. The second set of values has scattering in proportion to the density of states, which in doped crystals missed measurements by more, nearly always falling short, and sometimes had the wrong sign.", "The highest power factor is sought among the dopings of 10¹⁷ to 10²¹ per cm³ that give the coefficient the carriers' own sign, and leave the Fermi level within 0.5 eV of the gap.", "Doping only moves the Fermi level in the static crystal's bands, which is crude at 10²¹ per cm³. Phonon drag and polarons are left out, and whether the crystal can be so doped or so heated isn't calculated.", "The remaining notes are on the crystal's structure and ground state.", "r²SCAN puts Cu's and Ag's filled d levels too high, so such a compound's gap is typically 0.8 to 1.5 eV too narrow, and can close.", "With spin–orbit coupling a gap in r²SCAN is usually too narrow, so it needn't be nearer the real one than the gap without."], "structure": {"cell": {"a": 5.286, "c": 11.486}, "sites": [["Ag", "2a", 0, 0, 0], ["Bi", "2c", 0, 0.5, 0.25], ["Mo", "2b", 0, 0, 0.5], ["Mo", "2d", 0, 0.5, 0.75], ["O", "8g", 0.1443, 0.238, 0.4126], ["O", "8g", 0.1559, 0.7398, 0.8319]], "relaxed_in": "r²SCAN", "starting_structure": "a calculated one from the Open Quantum Materials Database"}, "values": {"net_doping_per_cm3": [1e+18, 1e+19, 1e+20, 1e+21], "seebeck_coefficient_microvolt_per_K": {"300 K": [-616, -418, -228, -82], "600 K": [-710, -512, -316, -137], "900 K": [-755, -556, -359, -167]}, "seebeck_coefficient_with_scattering_by_density_of_states_microvolt_per_K": {"300 K": [-554, -357, -171, -39], "600 K": [-650, -452, -258, -95], "900 K": [-707, -508, -312, -133]}, "seebeck_coefficient_by_axis_microvolt_per_K": {"a": {"300 K": [-619, -421, -231, -87], "600 K": [-717, -519, -323, -144], "900 K": [-762, -564, -366, -174]}, "c": {"300 K": [-608, -411, -220, -66], "600 K": [-690, -492, -295, -110], "900 K": [-727, -529, -331, -136]}}, "conductivity_over_relaxation_time_1e18_per_ohm_m_s": {"300 K": [0.018, 0.18, 1.8, 15], "600 K": [0.016, 0.16, 1.5, 14], "900 K": [0.014, 0.14, 1.3, 12]}, "conductivity_over_relaxation_time_by_axis_1e18_per_ohm_m_s": {"a": {"300 K": [0.02, 0.2, 2.0, 17], "600 K": [0.018, 0.18, 1.8, 16], "900 K": [0.016, 0.16, 1.6, 15]}, "c": {"300 K": [0.014, 0.14, 1.4, 10], "600 K": [0.011, 0.11, 1.1, 8.4], "900 K": [0.0084, 0.084, 0.82, 6.8]}}, "fermi_level_above_the_conduction_band_bottom_eV": {"300 K": [-0.12, -0.06, 0.01, 0.12], "600 K": [-0.3, -0.18, -0.06, 0.1], "900 K": [-0.5, -0.32, -0.14, 0.07]}, "conductivity_mass_in_electron_masses": {"300 K": [1.6, 1.6, 1.6, 1.9], "600 K": [1.8, 1.8, 1.8, 2.1], "900 K": [2.1, 2.1, 2.1, 2.3]}, "seebeck_mass_in_electron_masses": {"300 K": [2.6, 2.6, 2.6, 2.9], "600 K": [2.7, 2.7, 2.7, 2.7], "900 K": [2.5, 2.5, 2.5, 2.4]}, "highest_power_factor_over_relaxation_time_1e10_W_per_m_K2_s": {"300 K": 11, "600 K": 26, "900 K": 34}, "doping_at_that_power_factor_per_cm3": {"300 K": 4e+20, "600 K": 7e+20, "900 K": 9e+20}, "seebeck_coefficient_at_that_power_factor_microvolt_per_K": {"300 K": -137, "600 K": -159, "900 K": -176}, "gap_of_these_bands_eV": 1.93}, "ground_state": {"method": "r²SCAN", "program": "dft", "energy_above_hull_meV_per_atom": 0, "magnetic_order": "none"}, "notes_on_the_results": {"notes": ["The bands have a gap of 1.93 eV, against a gap of 2.37 eV without spin–orbit coupling.", "Within 0.3 eV of their bottom, the conduction bands have minima at a point near k = (0.42, 0.05, 0.01) (4 valleys, in one spin–orbit branch). Here k is in the reciprocal axes of the conventional cell. Valleys with a barrier of under 15 meV between them count as one. Where the coupling parts the spins, a valley that is named for a point may lie beside it."]}, "run_times": {"this_property": ["r²SCAN+SOC single point with band energies, 2 runs (12 atoms, 75 k-points): 13 s (bands at 39 k-points) and 28 s (bands at 154 k-points) on 16 vCPUs (AMD EPYC).", "BoltzTraP2, band interpolation and Boltzmann transport (12 atoms, 16 bands, 153 irreducible k-points): 6 s on 4 vCPUs (Intel Xeon).", "BoltzTraP2, band interpolation and search for valleys (12 atoms, 16 bands, 153 irreducible k-points): 3 s on 4 vCPUs (Intel Xeon).", "Together these used 12 vCPU-minutes."]}}